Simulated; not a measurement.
{"formula": "Mg4In3Ga3", "space_group": "I-43d", "property": "Bader charges", "method": {"name": "r²SCAN, with Bader's analysis of the density", "program": "our DFT code", "known_error": "In our tests on over 100 crystals, our DFT code's and VASP's mean charges of an element differed by 0.01 e in the median, and by about 0.3 e at most, in perchlorates, where our DFT code's match a calculation with all the electrons."}, "notes": ["A Bader charge is not an oxidation state: in a salt it's usually smaller, and in an alloy it also counts how the atoms share the space.", "Our own script averages the atoms' charges, and gives any maximum of the density on a bond between two like atoms of a non-metal or metalloid to those atoms.", "Electrons between the atoms, as in an electride, count as an atom's unless the density has a maximum there."], "structure": {"cell": {"a": 9.563}, "sites": [["Mg", "16c", 0.1047, 0.1047, 0.1047], ["In", "12a", 0.375, 0, 0.25], ["Ga", "12b", 0.875, 0, 0.25]], "relaxed_in": "r²SCAN", "starting_structure": "a calculated one from the Alexandria database"}, "values": {"mean_charges_e": {"Mg": 1.46, "In": -0.63, "Ga": -1.32}, "mean_basin_volumes_Å3": {"Mg": 8.2, "In": 31.9, "Ga": 30.1}}, "ground_state": {"method": "r²SCAN", "program": "our DFT code", "energy_above_hull_meV_per_atom": 104, "magnetic_order": "none"}, "run_times": {"this_property": ["Our DFT code, r²SCAN single point with Bader charges (20 atoms, 6×6×6 k-mesh): 71 s on 4 vCPUs (Intel Xeon)."]}}